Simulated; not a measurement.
{"formula": "AsS2", "space_group": "P2_1", "property": "orbital make-up of the electronic states", "method": {"name": "r²SCAN+rVV10, with Löwdin's projections of the states", "program": "our DFT code", "known_error": "In our tests on 61 crystals, our DFT code and VASP agreed within 0.05 eV on a centre and 1 point on a share nine times in ten, but another choice of orbitals often changes a share by 10 to 60% of itself, and typically moves a centre by 0.1 eV, or by 0.3 for an early metal's d and 0.7 for a metal's p."}, "notes": ["Our DFT code projects the states on free atoms' orbitals, made orthogonal by Löwdin's method, and our own script averages over energy, so counts and shares are approximate.", "A shell's centre is the mean energy of the middle 80% of its filled states, over all its element's atoms, and its marks are the means around their 10% and 90% points. Its count includes its share of the bonds, so a formally empty shell has one too.", "Energies are from the valence-band top, and states are counted down to −17 eV. A shell may have gaps between its marks, so its centre is a mean and needn't be a level. Weight in a distant band can pull a mark far out, and the centre too.", "The shares of the highest filled and the lowest empty state are means over any states that are degenerate with them. Those within 0.3 eV can differ, since a flatter band nearby can outweigh that state.", "The rest of the states lies in shells that aren't named, such as most elements' outer s, or in no orbital, as between the atoms.", "The remaining notes are on the crystal's structure and ground state.", "The gap in r²SCAN+rVV10 is typically 20 to 30% too narrow, by our tests."], "caution": "The crystal's structure or ground state is in some doubt; see the notes after the results.", "values": {"filled_shells": {"As 4s": {"electrons_per_atom": 1.8, "centre_eV": -10.21, "lower_mark_eV": -15.3, "upper_mark_eV": -2.5}, "As 4p": {"electrons_per_atom": 2.7, "centre_eV": null, "lower_mark_eV": null, "upper_mark_eV": -1.2}, "S 3p": {"electrons_per_atom": 4.3, "centre_eV": -3.01, "lower_mark_eV": -7.6, "upper_mark_eV": -0.7}}, "shares_within_0.3_eV_of_the_valence_band_top_percent": {"S 3p": 78, "As 4p": 12, "As 4s": 7, "the rest": 3}, "shares_within_0.3_eV_of_the_conduction_band_bottom_percent": {"S 3p": 42, "As 4p": 35, "As 4s": 8, "the rest": 14}, "shares_of_the_highest_filled_state_percent": {"S 3p": 79, "As 4p": 11, "As 4s": 8, "the rest": 2}, "shares_of_the_lowest_empty_state_percent": {"S 3p": 45, "As 4p": 31, "As 4s": 10, "the rest": 14}}, "structure": {"cell": {"a": 7.154, "b": 10.007, "c": 7.923, "beta": 106.17}, "sites": [["As", "2a", 0.0354, 0, 0.3759], ["As", "2a", 0.1107, 0.5092, 0.1562], ["As", "2a", 0.2676, 0.2839, 0.9375], ["As", "2a", 0.4055, 0.2906, 0.4684], ["S", "2a", 0.051, 0.2848, 0.6595], ["S", "2a", 0.0532, 0.2877, 0.1117], ["S", "2a", 0.237, 0.9742, 0.6591], ["S", "2a", 0.2692, 0.0007, 0.2194], ["S", "2a", 0.3186, 0.5055, 0.9783], ["S", "2a", 0.3191, 0.5065, 0.4359], ["S", "2a", 0.3616, 0.7884, 0.6858], ["S", "2a", 0.3956, 0.8155, 0.2457]], "relaxed_in": "r²SCAN+rVV10", "starting_structure": "a calculated one from the Materials Project"}, "ground_state": {"method": "r²SCAN+rVV10", "program": "our DFT code", "energy_above_hull_meV_per_atom": 19, "magnetic_order": "none"}, "notes_on_the_results": {"notes": ["Part of As 4p lies far down, among the s bands, which pull its lower mark down to −12.3 eV, and can pull its centre too, which comes out at −4.48 eV, so neither is given as a value.", "The remaining notes are on the crystal's structure and ground state.", "Only estimates put some other structures of this formula higher, so one may still be lower. They rest partly on a stored DFT result in ABINIT's r²SCAN, shifted by a fit to the scale of our DFT code's r²SCAN+rVV10, and partly on a structure that a learned potential relaxed, and DFT didn't."]}, "run_times": {"this_property": ["Our DFT code, r²SCAN+rVV10 single point with density of states (24 atoms, 48 k-points, 384-point k-mesh for the density of states): 2.2 min on 16 vCPUs (AMD EPYC)."]}}